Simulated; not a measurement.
{"formula": "AgCuCdGeSe4", "space_group": "I-4", "property": "point defect", "of": {"defect": "Cr on Cu's site"}, "method": {"name": "HSE06 supercell at one k-point, with the atoms held where r²SCAN+rVV10 left them after a search in PBEsol, and corrected for its size", "program": "VASP 6.6.1, with our DFT code for the band gap and the permittivities, and pydefect 0.10.1 for the correction", "known_error": "Twelve levels of V to Ni in five semiconductors, none an oxide or halide, lay 0.2 eV too near the valence band on average and up to 0.75."}, "notes": ["VASP then ran HSE06 on four of the defect's structures and on the perfect cell, with the atoms held. Those are the states that were stable in r²SCAN or might become so, with any other spin that lay lowest in PBEsol but that neither of the two could hold, and the hybrid hasn't tested any other charge. The valence-band top is the perfect cell's highest level, moved by r²SCAN's step from its k-point to the true top, and the gap of 0.8 eV is HSE06's by our DFT code.", "Where Cr has a partly filled d or f shell, its levels are less sure, since its structures and spins come from semilocal functionals, and a hybrid too can misplace such a shell.", "Only the nearest neighbours are listed, so longer bonds may be left out.", "The remaining notes are on the crystal's structure and ground state.", "r²SCAN+rVV10 puts Cu's and Ag's filled d levels too high, so such a compound's gap is typically 0.6 to 1.1 eV too narrow, and can close."], "caution": "Some of these results are doubtful; see the notes after them.", "values": {"host_band_gap_eV": 0.81, "stable_charges": [1, 0], "further_charges_may_be_stable": true, "transition_levels": [{"charges": "+1/0", "above_valence_band_eV": null, "below_conduction_band_eV": null}]}, "structure": {"cell": {"a": 5.863, "c": 11.303}, "sites": [["Ag", "2a", 0, 0, 0], ["Cu", "2b", 0, 0, 0.5], ["Cd", "2c", 0, 0.5, 0.25], ["Ge", "2d", 0, 0.5, 0.75], ["Se", "8g", 0.2134, 0.2544, 0.6222]], "relaxed_in": "r²SCAN+rVV10", "starting_structure": "a calculated one from the Open Quantum Materials Database"}, "ground_state": {"method": "r²SCAN+rVV10", "program": "our DFT code", "energy_above_hull_meV_per_atom": 13, "magnetic_order": "none"}, "notes_on_the_results": {"notes": ["Charges from +3 to −1 were calculated, in a supercell of 48 atoms whose images lie 10.9 Å apart. There, at one mean-value k-point, away from Γ, VASP relaxed 27 defect structures with PBEsol, and then, with r²SCAN+rVV10, the best at each charge that the defect held. A relaxation stops, often at its first step in the second functional, once it is predicted to gain under 4 meV more in the first or 8 meV in the second, and that gain is counted. One that runs out of steps may have up to 50 meV left. The size correction (after Kumagai and Oba) uses a static permittivity of 11.8 to 12.9 by axis, from our DFT code's perturbation theory with r²SCAN. That functional gives this crystal a direct gap of only 0.16 eV, so the permittivity is a rough one, from a coarse k-mesh that avoids the points of high symmetry.", "As the Fermi level rises through the gap, the defect's charge goes from +1 to 0. (+1/0) isn't settled: at a charge of 0, a further electron may well be held like the one before it, but this method can't show by how much. It isn't known whether the defect can turn negative.", "Counting from the valence-band top, the study from r²SCAN+rVV10's energies, in the same gap, has (+1/0) at 0.75 eV.", "At a charge of +1, with four unpaired electrons and 94% of the atoms' spin on one Cr, it has 4 Se at 2.46 to 2.53 Å, where Cu had 4 Se at 2.39 Å.", "In HSE06 some of the charge is in a band at a charge of +3, so that state is left out.", "These further numbers aren't settled. By HSE06's own states, at +3, +2, +1 and 0, (+1/0) lies 0.02 eV inside the conduction band."]}, "run_times": {"this_property": ["Our DFT code, r²SCAN single point, 2 runs (8 atoms): 11 s (4×4×4 k-mesh) and 22 s (200 k-points) on 4 vCPUs (AMD EPYC).", "Our DFT code, r²SCAN single point with band energies, 3 runs (8 atoms): from 16 s (128 k-points, bands at 3 k-points) to 35 s (128 k-points, bands at 97 k-points) on 4 vCPUs (AMD EPYC), summing to 67 s.", "Our DFT code, HSE06 single point with band energies, 2 runs (8 atoms, 75 k-points): 71 s (bands at 3 k-points) and 2.5 min (bands at 1 k-point) on 16 vCPUs.", "Our DFT code, HSE06 single point (8 atoms, 75 k-points): 42 s on 16 vCPUs (AMD EPYC).", "Our DFT code, r²SCAN DFPT permittivity and Born charges with their ground state (8 atoms, 4×4×4 k-mesh): 3.6 min on 16 vCPUs (AMD EPYC).", "Our DFT code, r²SCAN DFPT Γ-point phonons with their ground state (8 atoms, 4×4×4 k-mesh): 11 min on 16 vCPUs (AMD EPYC).", "pydefect, finite-size charge corrections, 31 runs: 2 to 4 s each on 4 vCPUs (AMD EPYC), summing to 77 s.", "Its runs, timed or not, include those on the perfect crystal, and the semilocal search for the defect's structures."]}}